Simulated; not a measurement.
{"formula": "Rb2TiF6", "space_group": "Fm-3m", "property": "orbital make-up of the electronic states", "method": {"name": "r²SCAN, with Löwdin's projections of the states", "program": "our DFT code", "known_error": "In our tests on 61 crystals, our DFT code and VASP agreed within 0.05 eV on a centre and 1 point on a share nine times in ten, but another choice of orbitals often changes a share by 10 to 60% of itself, and typically moves a centre by 0.1 eV, or by 0.3 for an early metal's d and 0.7 for a metal's p."}, "notes": ["Our DFT code projects the states on free atoms' orbitals, made orthogonal by Löwdin's method, and our own script averages over energy, so counts and shares are approximate.", "A shell's centre is the mean energy of the middle 80% of its filled states, over all its element's atoms, and its marks are the means around their 10% and 90% points. Its count includes its share of the bonds, so a formally empty shell has one too.", "What a shell has below the lowest energy that is counted, as in the 2s bands of N, O and F, is left out, so its count can be short.", "Energies are from the valence-band top, and states are counted down to −12 eV, or −17 for Rb 4p. A shell may have gaps between its marks, so its centre is a mean and needn't be a level. Weight in a distant band can pull a mark far out, and the centre too.", "The shares of the highest filled and the lowest empty state are means over any states that are degenerate with them. Those within 0.3 eV can differ, since a flatter band nearby can outweigh that state.", "The rest of the states lies in shells that aren't named, such as most elements' outer s, or in no orbital, as between the atoms. Most metals' empty p shells aren't projected on, so their neighbours' counts and shares take in part of that weight.", "These states are calculated without spin–orbit coupling, which would split Rb 4p.", "The remaining notes are on the crystal's structure and ground state.", "The gap of a halide in r²SCAN is typically 25 to 35% too narrow, by our tests."], "structure": {"cell": {"a": 8.574}, "sites": [["Rb", "8c", 0.25, 0.25, 0.25], ["Ti", "4a", 0, 0, 0], ["F", "24e", 0.2182, 0, 0]], "relaxed_in": "r²SCAN", "starting_structure": "a calculated one from the Materials Cloud three-dimensional crystals database, as copied in the data set Massive Atomic Diversity"}, "values": {"filled_shells": {"Rb 4p": {"electrons_per_atom": 6.0, "centre_eV": -6.3, "lower_mark_eV": -6.4, "upper_mark_eV": -6.1}, "Ti 3d": {"electrons_per_atom": 1.8, "centre_eV": -2.21, "lower_mark_eV": -2.5, "upper_mark_eV": -2.0}, "F 2p": {"electrons_per_atom": 5.6, "centre_eV": -1.06, "lower_mark_eV": -2.3, "upper_mark_eV": -0.1}}, "shares_within_0.3_eV_of_the_valence_band_top_percent": {"F 2p": 99, "the rest": 1}, "shares_within_0.3_eV_of_the_conduction_band_bottom_percent": {"Ti 3d": 81, "F 2p": 16, "the rest": 3}, "shares_of_the_highest_filled_state_percent": {"F 2p": 100}, "shares_of_the_lowest_empty_state_percent": {"Ti 3d": 81, "F 2p": 14, "the rest": 5}}, "ground_state": {"method": "r²SCAN", "program": "our DFT code", "energy_above_hull_meV_per_atom": 19, "magnetic_order": "none"}, "notes_on_the_results": {"notes": ["The highest energy at which Rb 4p holds most of the states is −6.10 eV, and the next band begins 3.50 eV above that.", "The remaining notes are on the crystal's structure and ground state.", "The crystal lies 19 meV per atom above another structure of this formula, one built by analogy with a form of Rb₂HfF₆, in space group P-3m1."]}, "run_times": {"this_property": ["Our DFT code, r²SCAN single point with density of states (9 atoms, 5×5×5 k-mesh, 11×11×11 k-mesh for the density of states): 6 s on 16 vCPUs (AMD EPYC)."]}}